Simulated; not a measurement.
{"formula": "LiReO3", "space_group": "R3c", "property": "Bader charges", "method": {"name": "r²SCAN, with Bader's analysis of the density", "program": "our DFT code", "known_error": "In our tests on over 100 crystals, our DFT code's and VASP's mean charges of an element differed by 0.01 e in the median, and by about 0.3 e at most, in perchlorates, where our DFT code's match a calculation with all the electrons."}, "notes": ["A Bader charge is not an oxidation state: in a salt it's usually smaller, and in an alloy it also counts how the atoms share the space.", "Our own script averages the atoms' charges, and gives any maximum of the density on a bond between two like atoms of a non-metal or metalloid to those atoms.", "Electrons between the atoms, as in an electride, count as an atom's unless the density has a maximum there.", "The values leave out spin–orbit coupling.", "The remaining notes are on the crystal's structure and ground state.", "Without a U, r²SCAN can turn an insulating oxide or halide with moments into a metal.", "The magnetic orders were compared without spin–orbit coupling, which is strong on Re, and can change which is lowest.", "r²SCAN can give a metal moments that are too large, or that the real one lacks, and can choose the wrong order."], "caution": "The crystal's structure or ground state is in some doubt; see the notes after the results.", "values": {"mean_charges_e": {"Li": 0.91, "Re": 2.6, "O": -1.17}, "mean_basin_volumes_Å3": {"Li": 3.1, "Re": 10.1, "O": 12.3}}, "structure": {"cell": {"a": 5.067, "c": 13.508}, "sites": [["Li", "6a", 0, 0, 0], ["Re", "6a", 0, 0, 0.2151], ["O", "18b", 0.0512, 0.3379, 0.295]], "relaxed_in": "r²SCAN", "starting_structure": "a calculated one from the Materials Project"}, "ground_state": {"method": "r²SCAN", "program": "our DFT code", "energy_above_hull_meV_per_atom": 65, "magnetic_order": "antiferromagnetic"}, "notes_on_the_results": {"notes": ["The remaining notes are on the crystal's structure and ground state.", "In its magnetic order, a distortion strains the crystal by up to 0.4% and shifts atoms by up to 0.02 Å, which is averaged out in the structure that is given."]}, "run_times": {"this_property": ["Our DFT code, r²SCAN single point with Bader charges (20 atoms, 512 k-points, spin-polarised): 87 s on 16 vCPUs (AMD EPYC)."]}}